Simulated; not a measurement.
{"formula": "Sr2MgTeO6", "space_group": "C2/m", "property": "point defect", "of": {"defect": "Mg on Sr's site"}, "method": {"name": "r²SCAN supercell at one k-point, searched from several starting structures in PBEsol, corrected for its size, and set against HSE06's band edges", "program": "VASP 6.6.1, with our DFT code for the band edges and the permittivity, and pydefect 0.10.1 for the correction", "known_error": "This sort of defect wasn't checked systematically, but donors' levels deeper than 0.1 eV were 0.4 eV from measured ones on average, and anion vacancies' 0.6 eV, and localised holes were up to 0.8 eV too deep; formation energies were 0.5 eV off for Schottky and Frenkel pairs, nearly all in halides, and a like calculation of neutral oxygen vacancies was 0.8 eV off."}, "notes": ["Charges from +2 to −2 were calculated, in a supercell of 60 atoms whose images lie 9.7 Å apart. There, at one mean-value k-point, away from Γ, VASP relaxed 18 defect structures with PBEsol, and then, with r²SCAN, the best at each charge that the defect held. A relaxation stops, often at its first step in the second functional, once it is predicted to gain under 4 meV more in the first or 8 meV in the second, and that gain is counted. One that runs out of steps may have up to 50 meV left. The size correction (after Kumagai and Oba) uses a static permittivity of 12.9 to 15.8 by axis.", "O₂ is taken as no richer than at 1000 K and 1 bar, and all else is at 0 K.", "The remaining notes are on the crystal's structure and ground state.", "The gap in r²SCAN is typically 20 to 30% too narrow, by our tests."], "caution": "Some of these results are doubtful; see the notes after them.", "structure": {"cell": {"a": 9.694, "b": 5.596, "c": 5.63, "beta": 125.43}, "sites": [["Sr", "4i", 0.2499, 0, 0.7481], ["Mg", "2a", 0, 0, 0], ["Te", "2d", 0, 0.5, 0.5], ["O", "4i", 0.2594, 0, 0.2133], ["O", "8j", 0.024, 0.2584, 0.2842]], "relaxed_in": "r²SCAN", "starting_structure": "a calculated one from the Materials Project"}, "values": {"host_band_gap_eV": 4.58, "stable_charges": [1, 0, -2], "transition_levels": [{"charges": "+1/0", "above_valence_band_eV": 0.76, "below_conduction_band_eV": 3.82, "kind": "hole localised at the defect"}, {"charges": "0/-2", "above_valence_band_eV": 4.44, "below_conduction_band_eV": 0.14}], "formation_energy_with_fermi_level_at_valence_band_top_eV": {"+2": 0.97, "+1": 0.83, "0": 1.58, "-1": 6.21, "-2": 10.47}, "formation_energy_with_fermi_level_in_mid_gap_eV": 1.58, "growth_for_these_energies": {"favours_the_defect": "most", "chemical_potentials_from_elements_at_0_K_eV": {"Mg": -4.1, "Sr": -5.16}, "in_equilibrium_with": ["solid Mg₃TeO₆ from the Materials Project"]}, "opposite_growth": {"chemical_potentials_from_elements_at_0_K_eV": {"Mg": -4.85, "Sr": -4.95}, "in_equilibrium_with": ["solid Sr₃TeO₆ from the Materials Project"], "adds_to_formation_energy_eV": 0.96}, "unpaired_electrons": {"+1": 1, "0": 0, "-2": 0}, "capture_of_a_carrier": {"charge_before": 1, "captures": "electron", "zero_phonon_line_eV": 3.82, "relaxation_energy_eV": 1.09, "mean_phonon_energy_meV": 58, "huang_rhys_factor": 18.7, "classical_barrier_to_nonradiative_capture_eV": 1.73, "emission_peak_if_radiative_eV": 2.74, "emission_width_at_300_K_eV": 0.66}}, "ground_state": {"method": "r²SCAN", "program": "our DFT code", "energy_above_hull_meV_per_atom": 0, "magnetic_order": "none"}, "notes_on_the_results": {"notes": ["Aligned by the mean electrostatic potential, HSE06's valence-band top lies 0.84 eV below r²SCAN's, and its conduction-band bottom 0.27 eV above r²SCAN's, whose gap is 3.47 eV with the supercell's settings. These values leave out spin–orbit coupling, which hardly changes the ground state's gap. Unless it is said below, a deep level stays put while those edges move, so its depth changes by that edge's shift.", "At the level (+1/0) the hole is localised on a single O (one with 1 Mg, 3 Sr and 1 Te neighbours). Its energy is taken from the orbital that it empties, in the distorted cell with that orbital filled, since r²SCAN would spread it out, and moves with the valence-band top from r²SCAN to HSE06. The level (0/−2) takes more than one electron at once (negative U), and there the charge −1 lies 0.19 eV higher.", "At a charge of 0, it has 5 O at 2.10 to 2.29 Å, where Sr had 12 O at 2.57 to 3.07 Å (of which 7 O are now 3.10 to 3.52 Å away), and lies 0.7 Å off the site. At a charge of −2, it has 7 O at 2.13 to 2.98 Å, where Sr had 12 O at 2.57 to 3.07 Å (of which 5 O are now 3.05 to 3.36 Å away), and lies 0.4 Å off the site. At a charge of +1 the defect has the localised hole. 69% of its orbital is on one O, with 11% on another O nearby. The first O's bond to Te, of 1.91 Å, lengthens by 0.08 Å, its bond to Mg, of 2.06 Å, lengthens by 0.06 Å, and its 3 bonds to Sr, of 2.74 to 3.10 Å, change by between −0.05 and +0.11 Å.", "At a charge of +2 it or the atoms near it can rearrange, but the best such structure that was found misses being stable by 0.15 eV where it comes nearest: it has 7 O at 2.14 to 2.96 Å, where Sr had 12 O at 2.57 to 3.07 Å (of which 5 O are now 3.03 to 3.45 Å away), and lies 0.6 Å off the site, and one O atom has moved 1.4 Å towards the defect's site, and two O have formed a bond of 1.50 Å.", "At a charge of +1 the defect can capture an electron from the conduction-band bottom, which frees 3.82 eV. The atoms then move, by 2.3 amu^½ Å in mass-weighted distance, and give 1.09 eV to phonons, so the emission peaks at 2.74 eV. Of that relaxation, 0.44 eV is the correction for the cell's size, mostly for the ions' polarisation beyond it. The motion and its forces are only those within the cell. By the forces that set off that motion, the phonons' mean energy is 58 meV, and so the Huang–Rhys factor is 19. That makes the band 0.59 eV wide at half its height in the cold, and 0.66 eV at 300 K. The two states' parabolas cross 1.7 eV up, which is the classical barrier to capture without light. Any error in HSE06's gap passes into these energies. Stiff modes rule the phonons' mean energy, so the Huang–Rhys factor is a lower bound. The electron is taken from its band's edge, though by this method it first traps itself in this crystal, by 0.31 eV, which would lower the zero-phonon line by as much. In our tests in GaN, this method's emission peaks were 0.15 to 0.9 eV too low.", "That near the conduction-band bottom, and at so high a charge, (0/−2) may not lie in the gap at all, given the error of the correction for the cell's size.", "By this method a hole also traps itself in the perfect crystal, by 0.46 eV, so no more than the rest of its depth binds it to the defect.", "The level (0/−2) lies inside r²SCAN's own conduction band, and would leave the gap if it moved with that edge to HSE06's. By this method, the last electron at a charge of −2 is bound hardly more deeply, if at all, than one that traps itself in the perfect crystal, which gains 0.31 eV with its self-interaction avoided. So it may belong or pass to the host, and that charge may not be stable. An electron that might trap itself beside it wasn't sought. This Mg has its usual valence at a charge of 0, so at −2 the last electrons may be trapped on the host's atoms beside it. Only the nearest neighbours are listed, so longer bonds may be left out. HSE06 often makes so wide a gap too narrow, by a few tenths of an eV or, in the widest, by over 2 eV, so levels may lie further from one edge or both than is given, and one just inside the true gap may be missed. The edges' error also passes into the formation energies of charged states, and of those with a shallow or localised carrier."]}, "run_times": {"this_property": ["Our DFT code, r²SCAN single point (10 atoms, 4×4×4 k-mesh): 4 s on 4 vCPUs (Intel Xeon 6975P-C).", "Our DFT code, HSE06 single point with band energies (10 atoms, 48 k-points, bands at 2 k-points): 35 s on 16 vCPUs (AMD EPYC).", "Our DFT code, r²SCAN single point with band energies (10 atoms, 162 k-points, bands at 4 k-points): 7 s on 4 vCPUs (AMD EPYC).", "Our DFT code, r²SCAN DFPT Γ-point phonons, permittivity and Born charges with their ground state (10 atoms, 4×4×4 k-mesh, further k-points of its own for the field's response): 88 s on 4 vCPUs (Intel Xeon Platinum 8488C).", "pydefect, finite-size charge corrections, 26 runs: 2 to 3 s each on 4 vCPUs, summing to 58 s.", "Its runs, timed or not, include those on the perfect crystal, and any on an element, but not those behind its hull of competing phases."]}}